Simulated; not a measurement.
{"formula": "W3MoTe2Se6", "space_group": "P-6m2", "property": "electric field gradients and quadrupole couplings", "method": {"name": "r²SCAN+rVV10", "program": "dft", "known_error": "In our tests on 74 crystals, 83 quadrupole couplings of various elements lay typically 10% from the measured ones, and within 25% four times in five, though small ones can be far off."}, "notes": ["The gradients are for atoms at rest. Vzz is the tensor's principal value of largest size. A coupling is the size of eQVzz/h, for the isotope's tabulated quadrupole moment Q (Stone, IAEA, INDC(NDS)-0833, 2021). A site's number counts its element's sites in the structure's order.", "Spin–orbit coupling is left out, which can move the gradients at and beside W and Te. In our tests it moved some heavy elements' by next to nothing, and Bi's in Bi₂Se₃ by over half.", "We haven't compared a gradient at W1 and W2 with measurement, so the known error doesn't cover it.", "The remaining notes are on the crystal's structure and ground state.", "The ground state's two gaps alone don't show whether spin–orbit coupling has inverted the bands.", "Without spin–orbit coupling, a narrow gap in r²SCAN+rVV10 of a compound of Sb, Te, Hg or Tl can be too wide as well as too narrow.", "With spin–orbit coupling a gap in r²SCAN+rVV10 is usually too narrow, unless the bands are inverted, so it needn't be nearer the real one than the gap without."], "caution": "The crystal's structure or ground state is in some doubt; see the notes after the results.", "structure": {"cell": {"a": 3.357, "c": 26.837}, "sites": [["W", "1a", 0, 0, 0], ["W", "2h", "1/3", "2/3", 0.2573], ["Mo", "1b", 0, 0, 0.5], ["Te", "2h", "1/3", "2/3", 0.0698], ["Se", "2g", 0, 0, 0.196], ["Se", "2g", 0, 0, 0.3186], ["Se", "2h", "1/3", "2/3", 0.4389]], "relaxed_in": "r²SCAN+rVV10", "starting_structure": "a calculated one from the Alexandria database"}, "values": {"sites": {"W1": {"Vzz_1e21_V_per_m2": -11.0, "asymmetry": 0.0}, "W2": {"Vzz_1e21_V_per_m2": -19.0, "asymmetry": 0.0}, "Mo": {"Vzz_1e21_V_per_m2": -7.9, "asymmetry": 0.0, "Vzz_axis": "along c", "isotope": "95Mo", "quadrupole_coupling_size_MHz": 4.2, "highest_NQR_line_MHz": 1.26}, "Te": {"Vzz_1e21_V_per_m2": -14.4, "asymmetry": 0.0}, "Se1": {"Vzz_1e21_V_per_m2": -9.14, "asymmetry": 0.0}, "Se2": {"Vzz_1e21_V_per_m2": -9.37, "asymmetry": 0.0}, "Se3": {"Vzz_1e21_V_per_m2": -11.0, "asymmetry": 0.0}}}, "ground_state": {"method": "r²SCAN+rVV10", "program": "dft", "energy_above_hull_meV_per_atom": 45, "magnetic_order": "none"}, "notes_on_the_results": {"notes": ["By Löwdin's projections, Mo's d orbitals hold 5.22 electrons, and dxy + dx²−y² − (dxz + dyz)/2 − dz² is −0.01, with z along the axis of Vzz. These counts move charge from anions to cations, so they compare only between sites with like neighbours, and to about 0.03 electron. A positive imbalance makes Vzz more positive, but uneven p orbitals, which aren't counted, often outweigh it.", "The remaining notes are on the crystal's structure and ground state.", "Another structure of this formula, one from the Materials Project in space group P-6m2 too but with its atoms arranged differently, lies 20 meV per atom below the crystal."]}, "run_times": {"this_property": ["r²SCAN+rVV10 single point with electric field gradients (12 atoms, 242 k-points): 32 s on 4 vCPUs (AMD EPYC).", "r²SCAN+rVV10 single point (12 atoms, 242 k-points): 45 s on 4 vCPUs (AMD EPYC).", "Together these used 5.1 vCPU-minutes."]}}